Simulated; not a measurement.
{"formula": "MgZnTe2", "space_group": "R3m", "property": "surface energy and band edges", "of": {"face": "(1 0 -1 4)", "terminations": ["half a plane of MgZn, with Te at 1.53 Å beneath it as cut", "half a plane of MgZn, with Te at 1.51 Å beneath it as cut"]}, "method": {"name": "r²SCAN+rVV10 on a slab, with HSE06 for the band edges that are marked so", "program": "dft", "known_error": "In our tests on ten faces, ionisation energies were on average 0.4 eV off in HSE06 and 0.8 in r²SCAN, and up to 1.1 and 1.7 too low (MgO), and seven faces' affinities 0.3 and 0.4 eV off on average, and up to 0.9 and 1.2; the surface energy is untested."}, "notes": ["The band edges are the crystal's own, and leave out the face's states in the gap, which either side may hold.", "The cut leaves half of one plane on each side, and a face that ends in a whole plane can have very different values.", "The cut breaks 5.1 Mg–Te (2.74 to 2.79 Å) and 5.1 Zn–Te (2.64 to 2.68 Å) bonds per nm², for the two new faces together.", "The slab's two sides differ, so its energy and stress are their means, and any pair of numbers is in the order of the terminations.", "The slab is bare and stoichiometric. A learned potential (PET-OMat) chose its cut and starting positions, from which r²SCAN+rVV10 relaxed it, with its middle held. A reconstruction may have been missed.", "The remaining notes are on the crystal's structure and ground state.", "The gap in r²SCAN+rVV10 is typically 20 to 30% too narrow, by our tests.", "With spin–orbit coupling a gap in r²SCAN+rVV10 is usually too narrow, so it needn't be nearer the real one than the gap without."], "caution": "Some of these results are doubtful; see the notes after them.", "values": {"mean_surface_energy_J_per_m2": 0.55, "ionisation_energy_eV": [6.1, 6.27], "electron_affinity_eV": [4.22, 4.39], "ionisation_energy_hse06_eV": [6.35, 6.52], "electron_affinity_hse06_eV": [4.02, 4.18], "filled_surface_states_above_valence_top_eV": 0.5, "mean_tensile_surface_stress_averaged_over_directions_N_per_m": -0.3, "outer_atoms_move_out_from_slab_middle_A": [{"Mg": -2.48, "Zn": -1.47}, {"Mg": -2.52, "Zn": -1.41}]}, "structure": {"cell": {"a": 4.413, "c": 21.85}, "sites": [["Mg", "3a", 0, 0, 0], ["Zn", "3a", 0, 0, 0.4994], ["Te", "3a", 0, 0, 0.1277], ["Te", "3a", 0, 0, 0.6202]], "relaxed_in": "r²SCAN+rVV10", "starting_structure": "a calculated one from the Alexandria database", "slab": {"atoms": 56, "thickness_A": 21.9, "surface_cell": {"a": 8.83, "b": 8.89, "gamma": 90.0}}}, "ground_state": {"method": "r²SCAN+rVV10", "program": "dft", "energy_above_hull_meV_per_atom": 24, "magnetic_order": "none"}, "notes_on_the_results": {"notes": ["Relaxing forms new Mg–Te bonds of 2.96 Å in place of severed ones.", "It moves Mg atoms by up to 2.5 Å, so the values are of a face that has rearranged, and may no longer end as it was cut.", "The values leave out spin–orbit coupling, which takes the crystal's gap from 1.88 to 1.62 eV, and can move both band edges.", "The remaining notes are on the crystal's structure and ground state.", "Another structure of this formula, one from Alexandria in space group I-42d, lies 9 meV per atom below the crystal."]}, "run_times": {"this_property": ["The learned potential PET-OMat, first guess at the structure, which DFT may not use (4 atoms): 10 s on 4 vCPUs (AMD EPYC).", "The learned potential PET-OMat, screening and relaxations of candidate slabs, 4 runs (at most 128 atoms): from 28 s (1 face) to 3.9 min (12 faces) on 16 vCPUs, summing to 6.8 min.", "r²SCAN+rVV10 relaxation in a fixed cell, 6 runs (cell with vacuum): from 31 s (28 atoms, 8 k-points, 5 steps) to 55 s (40 atoms, 4 k-points, 9 steps) on 16 vCPUs (AMD EPYC), summing to 4.1 min.", "r²SCAN+rVV10 single point, 13 runs (cell with vacuum): from 19 s (28 atoms, 9 k-points) to 2.1 min (28 atoms, 78 k-points) on 16 vCPUs (AMD EPYC), summing to 10 min.", "r²SCAN+rVV10 single point, 7 runs: from 8 s (4 atoms, 99 k-points) to 81 s (4 atoms, 1,794 k-points) on 4 vCPUs (AMD EPYC), summing to 2.9 min.", "r²SCAN+rVV10 single point with band energies, 3 runs (cell with vacuum): from 66 s (40 atoms, 9 k-points, bands at 20 k-points) to 2.2 min (56 atoms, 9 k-points, bands at 20 k-points) on 16 vCPUs (AMD EPYC), summing to 4.7 min.", "r²SCAN+rVV10 single point with band energies, 2 runs (4 atoms, bands at 1 k-point): 5 s (64 k-points) and 6 s (108 k-points) on 4 vCPUs (AMD EPYC).", "HSE06 single point, 4 runs: from 7 s (4 atoms, 108 k-points) to 1.8 min (40 atoms, 4 k-points, cell with vacuum) on 16 vCPUs (AMD EPYC), summing to 3.4 min.", "Together these used 8.1 vCPU-hours.", "These runs were for 5 cuts of its faces together."]}}